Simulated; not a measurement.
{"material": "amorphous Si₁₅Se₈₅", "nominal_atomic_percent": {"Se": 85.0, "Si": 15.0}, "how_its_cells_were_made": "A learned potential (a NEP) cooled 6 melts of about 100 atoms (starting temperature 1200 K) at 0.7 K/ps, under 0.3 GPa, and another, PET-MAD, annealed them. VASP, in r²SCAN+rVV10 without spin, then relaxed each glass's atoms and volume at 0 K. The melts were cooled under a load, which was chosen to bring six trial glasses near their measured densities. So fast a quench leaves more disorder than a real glass has, and the composition may really crystallise or unmix.", "cell": "Number 5 of 6. One cell's values scatter about the glass's.", "atoms_in_the_cell": {"Se": 85, "Si": 15}, "structure": {"method": "A learned potential's quench, last relaxed in r²SCAN+rVV10 by our DFT code.", "cubic_cell_side_angstrom": 14.612, "positions_angstrom": {"Se": [[11.16, 3.02, 7.27], [8.05, 3.89, 14.57], [8.3, 8.59, 2.57], [11.28, 6.77, 10.38], [12.79, 5.27, 2.52], [1.79, 0.78, 0.15], [6.85, 6.71, 5.29], [4.9, 10.87, 12.27], [5.73, 12.39, 5.28], [11.85, 13.76, 5.58], [6.29, 10.06, 5.42], [2.92, 6.01, 5.96], [10.5, 5.81, 5.11], [11.4, 11.88, 11.63], [8.25, 13.47, 10.91], [9.67, 3.65, 5.58], [2.25, 2.58, 7.86], [11.32, 4.58, 11.1], [4.46, 4.57, 1.47], [14.1, 4.79, 6.19], [8.13, 7.44, 13.06], [10.51, 10.33, 0.26], [5.71, 3.91, 7.48], [12.95, 12.74, 3.74], [1.88, 2.89, 4.34], [9.16, 11.71, 3.86], [4.27, 2.47, 4.36], [1.34, 8.84, 12.12], [3.36, 10.37, 7.05], [4.82, 4.47, 13.81], [10.07, 0.2, 2.45], [2.53, 12.27, 10.01], [2.17, 2.83, 11.56], [5.58, 1.33, 11.71], [13.89, 11.75, 8.76], [8.31, 0.45, 5.66], [8.55, 11.89, 7.7], [11.31, 14.42, 8.84], [6.67, 7.02, 1.94], [8.61, 10.73, 13.56], [13.46, 9.9, 5.38], [0.46, 7.38, 3.24], [1.89, 11.95, 6.34], [9.96, 8.99, 6.24], [11.68, 8.21, 12.3], [8.48, 2.08, 9.46], [3.52, 8.97, 2.23], [1.79, 5.87, 9.64], [4.25, 11.18, 2.4], [7.15, 11.77, 0.49], [0.47, 8.21, 5.53], [2.04, 13.9, 1.95], [14.21, 14.45, 11.15], [4.96, 11.9, 10.21], [10.13, 8.16, 1.13], [12.88, 13.65, 0.17], [14.12, 6.12, 13.76], [13.64, 1.58, 2.49], [14.55, 10.71, 12.5], [13.1, 3.24, 10.06], [5.18, 3.94, 9.77], [12.08, 9.01, 3.69], [8.47, 6.31, 8.39], [13.12, 2.58, 6.08], [4.63, 8.54, 11.89], [4.67, 2.25, 2.13], [5.69, 14.51, 8.19], [5.16, 14.26, 13.33], [5.08, 7.62, 8.45], [13.71, 2.65, 13.53], [10.77, 1.16, 12.34], [9.18, 4.77, 1.81], [7.05, 14.06, 0.16], [11.21, 3.57, 2.04], [8.65, 5.16, 12.68], [1.26, 7.72, 14.14], [2.6, 4.68, 12.96], [3.1, 12.21, 0.63], [5.04, 8.1, 0.65], [0.01, 4.92, 1.09], [13.87, 9.04, 2.14], [1.9, 9.01, 8.4], [6.8, 7.94, 11.2], [12.86, 9.64, 9.12], [2.12, 13.57, 8.19]], "Si": [[7.15, 13.43, 6.79], [12.9, 1.64, 11.67], [9.82, 13.79, 4.5], [14.14, 0.94, 0.35], [8.47, 10.66, 5.78], [2.87, 3.86, 9.64], [6.93, 0.49, 10.04], [12.71, 10.0, 11.36], [9.79, 0.48, 10.4], [8.91, 6.96, 6.25], [12.63, 13.1, 10.15], [1.65, 4.11, 6.25], [6.41, 6.07, 7.45], [2.93, 7.01, 8.04], [12.31, 14.35, 2.27]]}}, "density": {"method": "The volume that VASP's r²SCAN+rVV10 gave after the learned potential's quench.", "known_error": "It was about 4% under the measured density in 32 chalcogenide glasses and films.", "g_per_cm3": 3.8}, "thermal_conductivity": {"method": "Calculated by the harmonic theory of Allen and Feldman, in r²SCAN+rVV10 without spin, by our plane-wave PAW DFT code. That relaxed the cell's atoms again at its volume, to 0.003 eV/Å, and found its force constants by perturbation theory, at 300 eV and Γ. They were interpolated to 4×4×4 wavevectors, with the long-ranged forces of the Born charges. A mode's diffusivity sums its couplings to the others by the heat flux, and we gave that sum's delta function a Gaussian's standard deviation of 0.4 meV, which is four spacings of the lower half of the modes. The modes have Bose–Einstein statistics, and the structure is frozen at every temperature. Anharmonicity, the long free paths of sound waves, any electrons' heat and a film's interfaces are left out.", "known_error": "It usually reads low, and it failed its check on changes. For about 35 chalcogenide glasses and films at room temperature, it gave a median of about 0.75 of the measured value, and 0.6 to 1.15 for eight in ten. Most bulk selenides read about 0.7, as did Ge₂Sb₂Te₅, the best-measured film, while one laboratory's films and two Te-rich glasses mostly read high. It followed the changes among bulk Ge–Ga–Se glasses, but among like tellurides it did worse than assuming none. Other temperatures are unchecked, and many such glasses soften or crystallise below 600 K.", "at_300_k_w_per_m_k": 0.131, "along_x_y_and_z_at_300_k_w_per_m_k": [0.147, 0.122, 0.124], "by_temperature_w_per_m_k": {"100 K": 0.118, "150 K": 0.124, "200 K": 0.128, "250 K": 0.13, "300 K": 0.131, "400 K": 0.132, "500 K": 0.133, "600 K": 0.133}}, "dielectric_response": {"method": "Perturbation theory in r²SCAN+rVV10 by our DFT code, on one shifted k-point, with the ions' part from the harmonic modes at Γ. One soft mode can dominate that part in a cell.", "known_error": "These weren't checked against measurements, and defect levels in a quenched cell's gap can inflate them. In 99 chalcogenide cells the electronic constant was a median 6% above that of a method in VASP, and the static one 9%.", "electronic_dielectric_constant": 5.82, "static_dielectric_constant": 7.2, "mean_born_charges_e": {"Se": -0.42, "Si": 2.39}}, "run_times": ["r²SCAN+rVV10 relaxation, perturbation theory with a field and Allen–Feldman sums in our DFT code (100 atoms): 1,077 s on 16 vCPUs (AMD EPYC)."]}